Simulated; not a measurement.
{"formula": "TiF4", "space_group": "Pnma", "property": "point defect", "of": {"defect": "Sb on Ti's site", "site": ["Ti", "4c", 0.0732, 0.25, 0.1434]}, "method": {"name": "r²SCAN+rVV10 supercell at one k-point, searched from several starting structures in PBEsol, corrected for its size, and set against HSE06's band edges", "program": "VASP 6.6.1, with our DFT code for the band edges and the permittivity, and pydefect 0.10.1 for the correction"}, "notes": ["Charges from +1 to −1 were calculated, in a supercell of 180 atoms whose images lie 9.4 Å apart. There, at one mean-value k-point, away from Γ, VASP relaxed 14 defect structures with PBEsol, and then, with r²SCAN+rVV10, the best at each charge that the defect held. A relaxation stops, often at its first step in the second functional, once it is predicted to gain under 4 meV more in the first or 8 meV in the second, and that gain is counted. One that runs out of steps may have up to 50 meV left. The size correction (after Kumagai and Oba) uses a static permittivity of 5 to 22 by axis. Of three sites it is on the one that is lowest at a charge of +1, by 0.03 and 0.10 eV in PBEsol. Its other charges were started only there, and on another site its levels may differ.", "Only the nearest neighbours are listed, so longer bonds may be left out.", "The remaining notes are on the crystal's structure and ground state.", "A real form can lie above another if it is made at high pressure or temperature. DFT can also misrank two forms, as r²SCAN puts rutile above anatase, and hcp Co above bcc.", "The gap of a halide in r²SCAN+rVV10 is typically 25 to 35% too narrow, by our tests."], "caution": "Some of these results are doubtful; see the notes after them.", "values": {"stable_charges": null, "transition_levels": null}, "structure": {"cell": {"a": 22.131, "b": 3.859, "c": 9.401}, "sites": [["Ti", "4c", 0.0732, 0.25, 0.1434], ["Ti", "4c", 0.0983, 0.25, 0.5522], ["Ti", "4c", 0.2366, 0.25, 0.297], ["F", "4c", 0.0242, 0.25, 0.6169], ["F", "4c", 0.0694, 0.25, 0.3549], ["F", "4c", 0.0895, 0.25, 0.9633], ["F", "4c", 0.1386, 0.25, 0.7114], ["F", "4c", 0.1606, 0.25, 0.1847], ["F", "4c", 0.1769, 0.25, 0.4511], ["F", "4c", 0.2715, 0.25, 0.7992], ["F", "4c", 0.2753, 0.25, 0.1348], ["F", "4c", 0.296, 0.25, 0.4189], ["F", "4c", 0.3997, 0.25, 0.0345], ["F", "4c", 0.4218, 0.25, 0.6605], ["F", "4c", 0.4943, 0.25, 0.365]], "relaxed_in": "r²SCAN+rVV10", "starting_structure": "a calculated one from the Materials Project"}, "ground_state": {"method": "r²SCAN+rVV10", "program": "our DFT code", "energy_above_hull_meV_per_atom": 9, "magnetic_order": "none"}, "notes_on_the_results": {"notes": ["The band edges are HSE06's, by our DFT code, 6.5 eV apart. Aligned by the mean electrostatic potential, HSE06's valence-band top lies 1.03 eV below r²SCAN+rVV10's, and its conduction-band bottom 0.65 eV above r²SCAN+rVV10's, whose gap is 4.78 eV with the supercell's settings. Unless it is said below, a deep level stays put while those edges move, so its depth changes by that edge's shift.", "The defect's levels aren't settled, since at a charge of −1 a run didn't finish or didn't settle.", "The study goes on without counting those runs of the defect, so none of the numbers below is settled. As the Fermi level rises through the gap, the defect's charge goes from +1 to −1. (+1/−1) lies 4.66 eV above the valence-band top and 1.80 eV below the conduction-band bottom. It takes more than one electron at once (negative U), and there the charge 0 lies 0.68 eV higher. A missing state could only deepen the donor level.", "At a charge of +1, it has 6 F at 1.83 to 1.92 Å, where Ti had 6 F at 1.73 to 1.99 Å. At a charge of −1, it has 5 F at 1.89 to 2.30 Å, where Ti had 6 F at 1.73 to 1.99 Å (of which 1 F is now 2.51 Å away), and lies 0.4 Å off the site, and one F atom has moved 1.5 Å away from the defect's site.", "Formation energy, not settled: −0.71 eV with the Fermi level in mid-gap (−3.94 eV at the valence-band top and −1.08 eV at the conduction-band bottom), under the conditions of growth that favour the defect most, with chemical potentials, counted from the elements at 0 K, of −3.90 eV for Sb and −9.61 eV for Ti, in equilibrium with solid SbF₄ from the Materials Project. Where the energy is below zero, the defect would form until it had moved the Fermi level.", "At a charge of −1 at least one starting structure didn't settle, or rearranged the whole cell, and is left out.", "The remaining notes are on the crystal's structure and ground state.", "The crystal lies 9 meV per atom above another structure of this formula, one from our own calculations in space group P-42_1m."], "on_the_method": {"known_error": "Twenty donors' levels were 0.15 eV from measured ones on average, but the seven deeper than 0.1 eV were 0.4 off and the worst 1.4; formation energies were 0.5 eV off for Schottky and Frenkel pairs, nearly all in halides, and a like calculation of neutral oxygen vacancies was 0.8 eV off."}}, "run_times": {"this_property": ["Our DFT code, r²SCAN single point (60 atoms, 12 k-points): 35 s on 4 vCPUs (AMD EPYC).", "Our DFT code, r²SCAN single point (60 atoms, 48 k-points): 28 s on 16 vCPUs (AMD EPYC).", "Our DFT code, r²SCAN single point with band energies, 3 runs (60 atoms, 12 k-points): from 11 s (bands at 6 k-points) to 40 s (bands at 49 k-points) on 16 vCPUs (AMD EPYC), summing to 65 s.", "Our DFT code, HSE06 single point with band energies (60 atoms, 10 k-points, bands at 1 k-point): 3.5 min on 32 vCPUs (AMD EPYC).", "Our DFT code, r²SCAN single point with band energies (60 atoms, 24 k-points, bands at 4 k-points): 15 s on 16 vCPUs (AMD EPYC).", "Our DFT code, r²SCAN DFPT Γ-point phonons, permittivity and Born charges with their ground state (60 atoms, 12 k-points, further k-points of its own for the field's response): 4.1 min on 16 vCPUs (AMD EPYC).", "pydefect, finite-size charge corrections, 11 runs: 4 to 6 s each on 4 vCPUs, summing to 55 s.", "Its runs, timed or not, include those on the perfect crystal, and any on an element, but not those behind its hull of competing phases."]}}